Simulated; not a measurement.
{"formula": "AgBi2RhO6", "space_group": "R3", "property": "piezoelectric response", "method": {"name": "r²SCAN, from the Berry phases and stresses of strained cells, the Born charges and the vibrations at Γ, at 0 K", "program": "dft", "known_error": "In our tests of r²SCAN on three crystals like wurtzite, d₃₃ was 2 to 20% from the measured one, and a soft crystal's coefficients, or those whose electrons' and atoms' parts largely cancel, can be much further off."}, "notes": ["The coefficients are the independent ones of one domain, in Voigt's notation, with x along a and y in the plane of a and b. e is for a held strain, and d for a free crystal. Both change sign in the inverted crystal.", "The values leave out spin–orbit coupling.", "The remaining notes are on the crystal's structure and ground state.", "r²SCAN puts Cu's and Ag's filled d levels too high, so such a compound's gap is typically 0.8 to 1.5 eV too narrow, and can close."], "caution": "Some of these results are doubtful; see the notes after them.", "structure": {"cell": {"a": 5.596, "c": 15.588}, "sites": [["Ag", "3a", 0, 0, 0], ["Bi", "3a", 0, 0, 0.2132], ["Bi", "3a", 0, 0, 0.7342], ["Rh", "3a", 0, 0, 0.5323], ["O", "9b", 0.0389, 0.3452, 0.1304], ["O", "9b", 0.0615, 0.6874, 0.2769]], "relaxed_in": "r²SCAN", "starting_structure": "a calculated one from the Alexandria database"}, "values": {"largest_longitudinal_e_C_per_m2": null, "largest_longitudinal_d_pC_per_N": null, "largest_shear_d_pC_per_N": null, "size_of_hydrostatic_d_pC_per_N": null, "largest_longitudinal_g_mV_m_per_N": null, "largest_thickness_coupling_k2_percent": null, "largest_shear_thickness_coupling_k2_percent": null, "largest_clamped_film_e31f_C_per_m2": null, "largest_harvesting_figure_GPa": null, "e_C_per_m2": null, "d_pC_per_N": null}, "ground_state": {"method": "r²SCAN", "program": "dft", "energy_above_hull_meV_per_atom": 61, "magnetic_order": "none"}, "notes_on_the_results": {"notes": ["The numbers that follow are only as calculated, and are too unsure to count as results. In r²SCAN the least direct gap is only 0.29 eV, under our limit of 0.3 eV, below which the response to a field may not be converged.", "Piezoelectric stress coefficients, with x along a and y in the plane of a and b: e₁₁ = −0.66, e₁₄ = −0.12, e₁₅ = 0.52, e₂₂ = 0.12, e₃₁ = −1.03 and e₃₃ = −0.13 C/m². Strain coefficients, for a free crystal, as calculated but too unsure to count: d₁₁ = −11.5, d₁₄ = −5.8, d₁₅ = 20.5, d₂₂ = 1.7, d₃₁ = −6.7 and d₃₃ = 9.8 pC/N.", "Elastic constants, with the atoms free and no field: C₁₁ = 180, C₁₂ = 111, C₁₃ = 94.2, C₃₃ = 116, C₄₄ = 31.8, C₁₄ = −1.8 and C₁₅ = 6.0 GPa.", "The longitudinal e is largest in size along (x, y, z) = (0.45, 0.89, 0.00), at +0.67 C/m². Of that, +0.26 comes from the electrons with the atoms held, and +0.41 from the atoms' shifts, to which the vibration at 223 cm⁻¹ (64% O, 20% Bi and 13% Rh, by kinetic energy) gives +0.21.", "A plate's most nearly longitudinal thickness vibration has a coupling k² of up to 0.8%, with the plate's normal along (x, y, z) = (0.44, 0.90, 0.00). Along it, the static permittivity with the cell held is 32.2, and the stiffness against stretching is 180 GPa. A shear thickness vibration's k² is up to 7.8%, with the normal along (x, y, z) = (−0.03, 1.00, 0.04). Its motion is along (x, y, z) = (0.56, −0.02, 0.83), with an e of 0.81 C/m² in size and a stiffness at zero field of 27.1 GPa. The static permittivity along that normal is 32.2.", "In a film that its substrate holds in the plane, the transverse coefficient e₃₁,f, which is the charge on its faces for a stretch in the plane, is up to 1.44 C/m² in size, with the film's normal along (x, y, z) = (0.42, 0.80, 0.43). With that normal, e₃₁,f is −1.44 C/m² for a stretch along (x, y, z) = (0.90, −0.42, −0.11), against −0.56 for one across that. Of the −1.44, −0.33 comes from the electrons with the atoms held, and −1.11 from the atoms' shifts. The harvesting figure e₃₁,f²/ε is up to 7.0 GPa, with the normal along (x, y, z) = (0.43, 0.81, 0.40), where e₃₁,f is 1.43 C/m² in size and the film's relative permittivity is 33.4.", "In size, the largest longitudinal d is 14.2 pC/N, along (x, y, z) = (0.42, 0.82, 0.38). The largest voltage coefficient g of a plate with electrodes on its faces, which is d over the free crystal's permittivity, both along its normal, is 45.0 mV m/N, along (x, y, z) = (0.43, 0.83, 0.35). The largest shear coefficient of any cut is 31.2 pC/N in size, with the field along (x, y, z) = (−0.08, 0.99, 0.09), and the shear in a plane that contains the field. The hydrostatic coefficient, which is the polarisation that an equal pressure on all sides gives, is 3.6 pC/N in size. For a field along the polar axis, in whichever sense gives the larger result, the least of the three principal strain coefficients is −6.7 pC/N.", "A run warned that its k-mesh is coarse for the Berry phase, since the states at two neighbouring points overlap by only 0.78. So e and the figures that follow from it may be off, by an amount that we haven't tested."]}, "run_times": {"this_property": ["r²SCAN DFPT Γ-point phonons, permittivity and Born charges with their ground state (10 atoms, 320 k-points, further k-points of its own for the field's response): 4.0 min on 16 vCPUs (Intel Xeon).", "r²SCAN single point with Berry-phase polarisation (10 atoms, 8×8×8 k-mesh): 44 s on 4 vCPUs (Intel Xeon).", "r²SCAN single point with Berry-phase polarisation, 4 runs (10 atoms, 8×8×8 k-mesh): 15 to 44 s each on 16 vCPUs, summing to 2.1 min.", "Together these used 1.7 vCPU-hours."]}}